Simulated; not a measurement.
{"formula": "CsScSnF6", "space_group": "P3", "property": "orbital make-up of the electronic states", "method": {"name": "r²SCAN, with Löwdin's projections of the states", "program": "our DFT code", "known_error": "In our tests on 61 crystals, our DFT code and VASP agreed within 0.05 eV on a centre and 1 point on a share nine times in ten, but another choice of orbitals often changes a share by 10 to 60% of itself, and typically moves a centre by 0.1 eV, or by 0.3 for an early metal's d and 0.7 for a metal's p."}, "notes": ["Our DFT code projects the states on free atoms' orbitals, made orthogonal by Löwdin's method, and our own script averages over energy, so counts and shares are approximate.", "A shell's centre is the mean energy of the middle 80% of its filled states, over all its element's atoms, and its marks are the means around their 10% and 90% points. Its count includes its share of the bonds, so a formally empty shell has one too.", "What a shell has below the lowest energy that is counted, as in the 2s bands of N, O and F, is left out, so its count can be short.", "Energies are from the valence-band top, and states are counted down to −12 eV, or −17 for Cs 5p and Sn 5s. A shell may have gaps between its marks, so its centre is a mean and needn't be a level. Weight in a distant band can pull a mark far out, and the centre too.", "The shares of the highest filled and the lowest empty state are means over any states that are degenerate with them. Those within 0.3 eV can differ, since a flatter band nearby can outweigh that state.", "The rest of the states lies in shells that aren't named, such as most elements' outer s, or in no orbital, as between the atoms. Most metals' empty p shells aren't projected on, so their neighbours' counts and shares take in part of that weight.", "The empty d shell of Cs isn't projected on, so the other atoms' shares take in part of that weight.", "The d shell of Sc is wide enough to take in part of the neighbours' states, so its weight in the filled states can be too high.", "These states are calculated without spin–orbit coupling, which would split Cs 5p and Sn 5p.", "The remaining notes are on the crystal's structure and ground state.", "The gap of a halide in r²SCAN is typically 25 to 35% too narrow, by our tests."], "values": {"filled_shells": {"Cs 5p": {"electrons_per_atom": 6.0, "centre_eV": -5.8, "lower_mark_eV": -5.9, "upper_mark_eV": -4.4}, "Sc 3d": {"electrons_per_atom": 1.0, "centre_eV": -3.7, "lower_mark_eV": -4.9, "upper_mark_eV": -2.6}, "Sn 5s": {"electrons_per_atom": 1.8, "centre_eV": -2.77, "lower_mark_eV": -6.4, "upper_mark_eV": -0.1}, "Sn 5p": {"electrons_per_atom": 0.8, "centre_eV": -3.29, "lower_mark_eV": -4.7, "upper_mark_eV": -0.1}, "F 2p": {"electrons_per_atom": 5.6, "centre_eV": -3.16, "lower_mark_eV": -4.7, "upper_mark_eV": -2.1}}, "shares_within_0.3_eV_of_the_valence_band_top_percent": {"Sn 5s": 48, "F 2p": 39, "Sn 5p": 9, "Sc 3d": 1, "the rest": 3}, "shares_within_0.3_eV_of_the_conduction_band_bottom_percent": {"Sc 3d": 45, "Sn 5p": 35, "F 2p": 5, "Sn 5s": 1, "the rest": 15}, "shares_of_the_highest_filled_state_percent": {"Sn 5s": 50, "F 2p": 39, "Sn 5p": 9, "Sc 3d": 1, "the rest": 1}, "shares_of_the_lowest_empty_state_percent": {"Sc 3d": 36, "Sn 5p": 30, "F 2p": 3, "Sn 5s": 2, "the rest": 29}}, "structure": {"cell": {"a": 5.971, "c": 5.796}, "sites": [["Cs", "1a", 0, 0, 0], ["Sc", "1b", "1/3", "2/3", 0.4314], ["Sn", "1c", "2/3", "1/3", 0.4813], ["F", "3d", -0.0115, 0.4587, 0.2391], ["F", "3d", 0.112, 0.7604, 0.6046]], "relaxed_in": "r²SCAN", "starting_structure": "a calculated one from the Alexandria database"}, "ground_state": {"method": "r²SCAN", "program": "our DFT code", "energy_above_hull_meV_per_atom": 68, "magnetic_order": "none"}, "notes_on_the_results": {"notes": ["The highest energy at which Cs 5p holds most of the states is −5.72 eV, and the next band begins 1.25 eV above that."]}, "run_times": {"this_property": ["Our DFT code, r²SCAN single point with density of states (9 atoms, 5×5×5 k-mesh, 1,210-point k-mesh for the density of states): 32 s on 16 vCPUs (Intel Xeon)."]}}